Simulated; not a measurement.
{"formula": "Zn3P2", "space_group": "P4_2/nmc", "property": "relaxed structure and ground state", "method": {"name": "vdW-DF3-opt2", "program": "VASP 6.6.1", "in_general": "The crystal is relaxed with density functional theory in VASP, a plane-wave PAW code, using vdW-DF3-opt2, a nonlocal van der Waals functional, with spin. DFT starts from a learned potential's guess (PET-MAD or PET-OMat) where that lies near the starting structure, and from the starting structure too where the guess goes far. A few collinear magnetic orders are tried wherever a moment survives, and the relaxation keeps the starting symmetry unless such an order lowers it. All this is at 0 K, for perfectly ordered crystals, without zero-point energy, spin–orbit coupling or a Hubbard U. VASP gives the energies, forces and stresses, and our own optimiser moves the atoms and the cell, with the stress corrected for the finite cutoff."}, "structure": {"origin_choice": 2, "cell": {"a": 8.069, "c": 11.352}, "sites": [["Zn", "8g", 0.25, 0.034, 0.1361], ["Zn", "8g", 0.25, 0.5033, 0.3993], ["Zn", "8g", 0.25, 0.5335, 0.8556], ["P", "4c", 0.75, 0.25, 0.0047], ["P", "4d", 0.25, 0.25, 0.4966], ["P", "8f", 0.0042, 0.9958, 0.25]], "relaxed_in": "vdW-DF3-opt2", "starting_structure": "a measured one from the Crystallography Open Database", "before_relaxation": {"space_group": "P4_2/nmc", "origin_choice": 2, "cell": {"a": 8.078, "c": 11.397}, "sites": [["Zn", "8g", 0.25, 0.0325, 0.1334], ["Zn", "8g", 0.25, 0.5033, 0.3962], ["Zn", "8g", 0.25, 0.5324, 0.8568], ["P", "4c", 0.75, 0.25, 0.0029], ["P", "4d", 0.25, 0.25, 0.4943], ["P", "8f", 0.0043, 0.9957, 0.25]]}}, "values": {"volume_Å3_per_atom": 18.48, "density_g_per_cm3": 4.64, "formation_energy_eV_per_atom": -0.182, "band_gap_eV": 0.26, "least_direct_gap_eV": 0.26, "magnetic_order": "none"}, "measured": ["Measured at an unlisted temperature: a = 8.078 Å and c = 11.397 Å (Zhurnal Strukturnoi Khimii 45, 889, 2004; COD 1539991). The relaxed volume is 0.6% smaller. In the measured cell, the relaxed fractional coordinates put every atom within 0.04 Å of its measured place."], "notes_on_the_results": {"notes": ["Relaxed Zn₃P₂: space group P4_2/nmc, 40 atoms in the primitive cell, 18.48 Å³ per atom, 4.64 g/cm³", "Neighbours: Zn1 has 4 P (1 at 2.36, 2 at 2.39 and 1 at 2.79 Å) and 3 Zn (1 at 3.00 and 2 at 3.06 Å) [ZnP₄ tetrahedron, uneven bonds, angles 102 to 117°]. Zn2 has 4 P (2 at 2.32 and 2 at 2.61 Å, the nearest two 121° apart) and 5 Zn (1 at 3.00, 2 at 3.06 and 2 at 3.11 Å) [ZnP₄ tetrahedron, uneven bonds, angles 99 to 121°]. Zn3 has 4 P (1 at 2.36, 2 at 2.40 and 1 at 2.79 Å) [ZnP₄ tetrahedron, uneven bonds, angles 101 to 118°]. P1 has 6 Zn (2 at 2.32, 2 at 2.36 and 2 at 2.79 Å). P2 has 6 Zn (2 at 2.32, 2 at 2.36 and 2 at 2.79 Å). P3 has 6 Zn (2 at 2.39, 2 at 2.40 and 2 at 2.61 Å).", "Formation energy: −0.182 eV per atom, from hcp Zn (space group P6_3/mmc) and black P (space group Cmce; measured enthalpies usually start from red P or else from white P, which lies higher).", "Magnetism: no moments survive from a start with parallel spins.", "Band gap (vdW-DF3-opt2): 0.26 eV, direct, at Γ."]}, "run_times": {"this_calculation": ["The learned potential PET-MAD, first guess at the structure, which DFT may not use (40 atoms): 10 s on 4 vCPUs (AMD EPYC).", "VASP, vdW-DF3-opt2 single point, 3 runs (40 atoms): from 2.4 min (8 k-points, spin-polarised, light settings) to 5.5 min (32 k-points) on 32 vCPUs (AMD EPYC), summing to 13 min.", "The learned potential PET-OMat, finite-difference Hessian to precondition DFT's relaxation (40 atoms): 15 s on 4 vCPUs (Intel Xeon).", "VASP, vdW-DF3-opt2 relaxation (40 atoms, 18 k-points, 4 steps): 9.6 min on 32 vCPUs (AMD EPYC).", "VASP, vdW-DF3-opt2 single point with band energies (40 atoms, 36 k-points, bands at 46 k-points): 14 min on 32 vCPUs (AMD EPYC).", "Together these used 19 vCPU-hours."]}}